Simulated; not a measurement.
{"material": "amorphous Ta₀.₈Ti₀.₂O₂.₄ on GaN", "family": "amorphous insulators on GaN and silicon carbide", "design": {"channel": "GaN", "host": "Ta", "guest": "Ti", "share": 0.2, "nitrogen": 0}, "what": "one periodic stack of amorphous Ta₀.₈Ti₀.₂O₂.₄ and GaN(0001), with two interfaces", "formula": "Ga120Ta24Ti6H18N120O81", "method": "Quenched from the melt with the learned potential PET-MAD, and partly relaxed in r²SCAN with the channel's inner planes held. The barriers use this stack's line-up, HSE06 edges for the channel, and dielectric-dependent PBE0 edges for the vibrating glass. The channel is two mirrored halves, whose backs are capped with hydrogen and face each other across a gap.", "check_against_measurements": {"summary": "Barriers for holes were compared with 18 photoemission values from three groups, mostly of simple oxides on GaN. A change of insulator within one group's values was 0.63 eV off, against 1.03 eV for predicting no change, but among the metal oxides alone it was hardly better than predicting no change. Barriers for electrons failed the same check (1.6 eV off, no better than no change), and oxynitrides, the interface's own dipole and the other properties are unchecked.", "properties": {"barrier for holes": {"bar": "missed, with an error in a change of 0.63 eV, where 0.5 was allowed and predicting no change gives 1.03", "least_change_taken_as_resolved": "0.65 eV"}}, "failed": {"barrier for electrons": "an error in a change of 1.63 eV, against a bar of 0.50 and 1.60 for predicting no change"}}, "known_limit": "Against 12 measured cases on GaN and SiC, ten of this method's conduction edges were within about 0.8 eV, as often high as low. MgO's was about 3 eV too low, and that of an oxide of Al and Ti 1.5 eV too high. So a change in the barrier for electrons between insulators was no better than predicting none.", "caveats": ["By our own rule, a cell is partly crystallised if its cations' strongest Bragg peak is over half a perfect crystal's. Glassy ones have 0.15 to 0.4 of it, and some lie between.", "The hybrid's gaps of these glasses can miss those of real films by about 2 eV either way. Silica's is 9.9 eV against a measured 8.9 (Afanas'ev and Stesmans, 2000), and MgO's barriers on GaN are 2.3 eV for holes and 0.1 for electrons, against a measured 1.2 and 2.8 (Supardan and colleagues, 2019)."], "against_photoemission": "This very pair wasn't compared. In the check's Ta₂O₅ on GaN, the insulator's conduction edge over the channel's valence edge is 0.78 eV above one group's measured value, and the barrier for holes is 0.44 eV above one group's measured value. This design may miss by another amount.", "quench_ps": 13.8, "partly_crystallised": false, "strongest_bragg_peak_of_the_cations": 0.275, "barriers_ev": {"electrons": 1.275, "holes": 1.012}, "r2scan_gap_at_one_k_point_ev": 2.393, "largest_force_left_ev_angstrom": 0.126, "structure_from_learned_potential": {"lattice_angstrom": [[9.567, 5.524, 0.0], [-9.567, 5.524, 0.0], [0.0, 0.0, 45.259]], "sites_fractional": [["Ga", 0.0002, 0.498, 0.624], ["Ga", 0.1648, 0.8299, 0.6178], ["Ga", 0.9987, 0.9959, 0.6173], ["Ga", 0.1658, 0.3274, 0.6212], ["Ga", 0.3341, 0.6647, 0.6184], ["Ga", 0.3309, 0.1622, 0.6198], ["Ga", 0.4968, 0.4914, 0.6202], ["Ga", 0.666, 0.8291, 0.6192], ["Ga", 0.5017, 0.9985, 0.6193], ["Ga", 0.6639, 0.3289, 0.6191], ["Ga", 0.8297, 0.664, 0.6171], ["Ga", 0.8342, 0.1632, 0.6187], ["N", 0.1639, 0.6608, 0.6063], ["N", 0.3344, 0.9972, 0.606], ["N", 0.1659, 0.1631, 0.605], ["N", 0.3312, 0.4947, 0.6066], ["N", 0.5016, 0.8329, 0.6048], ["N", 0.4977, 0.3264, 0.6048], ["N", 0.6596, 0.6604, 0.6053], ["N", 0.8317, 0.9957, 0.6048], ["N", 0.668, 0.1647, 0.6053], ["N", 0.8336, 0.4959, 0.6069], ["N", 0.9983, 0.8303, 0.6035], ["N", 0.0014, 0.3333, 0.6073], ["Ga", 0.1656, 0.665, 0.5629], ["Ga", 0.3339, 0.0002, 0.5626], ["Ga", 0.167, 0.1668, 0.5623], ["Ga", 0.3331, 0.4988, 0.563], ["Ga", 0.5006, 0.8337, 0.5622], ["Ga", 0.4996, 0.3324, 0.5623], ["Ga", 0.665, 0.6658, 0.5623], ["Ga", 0.8329, 0.9994, 0.562], ["Ga", 0.6668, 0.1664, 0.5624], ["Ga", 0.8341, 0.499, 0.5631], ["Ga", 1.0, 0.8334, 0.5614], ["Ga", 0.0009, 0.3343, 0.5635], ["N", 0.0, 0.5, 0.5484], ["N", 0.1667, 0.8333, 0.5484], ["N", 0.0, 0.0, 0.5484], ["N", 0.1667, 0.3333, 0.5484], ["N", 0.3333, 0.6667, 0.5484], ["N", 0.3333, 0.1667, 0.5484], ["N", 0.5, 0.5, 0.5484], ["N", 0.6667, 0.8333, 0.5484], ["N", 0.5, 0.0, 0.5484], ["N", 0.6667, 0.3333, 0.5484], ["N", 0.8333, 0.6667, 0.5484], ["N", 0.8333, 0.1667, 0.5484], ["Ga", 0.0, 0.5, 0.5052], ["Ga", 0.1667, 0.8333, 0.5052], ["Ga", 0.0, 0.0, 0.5052], ["Ga", 0.1667, 0.3333, 0.5052], ["Ga", 0.3333, 0.6667, 0.5052], ["Ga", 0.3333, 0.1667, 0.5052], ["Ga", 0.5, 0.5, 0.5052], ["Ga", 0.6667, 0.8333, 0.5052], ["Ga", 0.5, 0.0, 0.5052], ["Ga", 0.6667, 0.3333, 0.5052], ["Ga", 0.8333, 0.6667, 0.5052], ["Ga", 0.8333, 0.1667, 0.5052], ["N", 0.1667, 0.6667, 0.491], ["N", 0.3333, 1.0, 0.491], ["N", 0.1667, 0.1667, 0.491], ["N", 0.3333, 0.5, 0.491], ["N", 0.5, 0.8333, 0.491], ["N", 0.5, 0.3333, 0.491], ["N", 0.6667, 0.6667, 0.491], ["N", 0.8333, 1.0, 0.491], ["N", 0.6667, 0.1667, 0.491], ["N", 0.8333, 0.5, 0.491], ["N", 0.0, 0.8333, 0.491], ["N", 1.0, 0.3333, 0.491], ["Ga", 0.1667, 0.6667, 0.4478], ["Ga", 0.3333, 1.0, 0.4478], ["Ga", 0.1667, 0.1667, 0.4478], ["Ga", 0.3333, 0.5, 0.4478], ["Ga", 0.5, 0.8333, 0.4478], ["Ga", 0.5, 0.3333, 0.4478], ["Ga", 0.6667, 0.6667, 0.4478], ["Ga", 0.8333, 1.0, 0.4478], ["Ga", 0.6667, 0.1667, 0.4478], ["Ga", 0.8333, 0.5, 0.4478], ["Ga", 0.0, 0.8333, 0.4478], ["Ga", 1.0, 0.3333, 0.4478], ["N", 0.0, 0.5, 0.4336], ["N", 0.1667, 0.8333, 0.4336], ["N", 0.0, 0.0, 0.4336], ["N", 0.1667, 0.3333, 0.4336], ["N", 0.3333, 0.6667, 0.4336], ["N", 0.3333, 0.1667, 0.4336], ["N", 0.5, 0.5, 0.4336], ["N", 0.6667, 0.8333, 0.4336], ["N", 0.5, 0.0, 0.4336], ["N", 0.6667, 0.3333, 0.4336], ["N", 0.8333, 0.6667, 0.4336], ["N", 0.8333, 0.1667, 0.4336], ["Ga", 0.0, 0.5, 0.3904], ["Ga", 0.1667, 0.8333, 0.3904], ["Ga", 0.0, 0.0, 0.3904], ["Ga", 0.1667, 0.3333, 0.3904], ["Ga", 0.3333, 0.6667, 0.3904], ["Ga", 0.3333, 0.1667, 0.3904], ["Ga", 0.5, 0.5, 0.3904], ["Ga", 0.6667, 0.8333, 0.3904], ["Ga", 0.5, 0.0, 0.3904], ["Ga", 0.6667, 0.3333, 0.3904], ["Ga", 0.8333, 0.6667, 0.3904], ["Ga", 0.8333, 0.1667, 0.3904], ["N", 0.1667, 0.6667, 0.3763], ["N", 0.3333, 1.0, 0.3763], ["N", 0.1667, 0.1667, 0.3763], ["N", 0.3333, 0.5, 0.3763], ["N", 0.5, 0.8333, 0.3763], ["N", 0.5, 0.3333, 0.3763], ["N", 0.6667, 0.6667, 0.3763], ["N", 0.8333, 1.0, 0.3763], ["N", 0.6667, 0.1667, 0.3763], ["N", 0.8333, 0.5, 0.3763], ["N", 0.0, 0.8333, 0.3763], ["N", 1.0, 0.3333, 0.3763], ["H", 0.3333, 1.0, 0.3537], ["H", 0.1667, 0.1667, 0.3537], ["H", 0.3333, 0.5, 0.3537], ["H", 0.5, 0.8333, 0.3537], ["H", 0.6667, 0.6667, 0.3537], ["H", 0.6667, 0.1667, 0.3537], ["H", 0.8333, 0.5, 0.3537], ["H", 0.0, 0.8333, 0.3537], ["H", 1.0, 0.3333, 0.3537], ["Ga", 0.9973, 0.5024, 0.9987], ["Ga", 0.1652, 0.8356, 0.0035], ["Ga", 0.9942, 0.9976, 0.0003], ["Ga", 0.1701, 0.3368, 0.9995], ["Ga", 0.331, 0.6703, 0.0002], ["Ga", 0.3331, 0.1703, 0.0007], ["Ga", 0.5005, 0.5071, 0.9981], ["Ga", 0.6675, 0.8418, 0.9981], ["Ga", 0.4929, 0.0, 0.0008], ["Ga", 0.6628, 0.3386, 0.9996], ["Ga", 0.8322, 0.6683, 0.0039], ["Ga", 0.8324, 0.1722, 0.0019], ["N", 0.1635, 0.6655, 0.0146], ["N", 0.3329, 0.0049, 0.0158], ["N", 0.1626, 0.166, 0.0131], ["N", 0.3344, 0.5049, 0.014], ["N", 0.4987, 0.8359, 0.0137], ["N", 0.4981, 0.3409, 0.0144], ["N", 0.6649, 0.6747, 0.0139], ["N", 0.8313, 0.0049, 0.0147], ["N", 0.6611, 0.1695, 0.0138], ["N", 0.8317, 0.4982, 0.015], ["N", 0.9986, 0.8352, 0.0156], ["N", 0.0028, 0.3377, 0.0132], ["Ga", 0.1662, 0.6655, 0.0575], ["Ga", 0.3342, 0.0013, 0.0582], ["Ga", 0.1661, 0.1666, 0.0568], ["Ga", 0.3342, 0.5007, 0.057], ["Ga", 0.5003, 0.8335, 0.057], ["Ga", 0.5002, 0.335, 0.0571], ["Ga", 0.6651, 0.6677, 0.0571], ["Ga", 0.8326, 0.9999, 0.0574], ["Ga", 0.6655, 0.1672, 0.0572], ["Ga", 0.8333, 0.4987, 0.0576], ["Ga", 1.0, 0.8339, 0.0583], ["Ga", 0.0012, 0.3345, 0.0569], ["N", 0.0, 0.5, 0.0715], ["N", 0.1667, 0.8333, 0.0715], ["N", 0.0, 0.0, 0.0715], ["N", 0.1667, 0.3333, 0.0715], ["N", 0.3333, 0.6667, 0.0715], ["N", 0.3333, 0.1667, 0.0715], ["N", 0.5, 0.5, 0.0715], ["N", 0.6667, 0.8333, 0.0715], ["N", 0.5, 0.0, 0.0715], ["N", 0.6667, 0.3333, 0.0715], ["N", 0.8333, 0.6667, 0.0715], ["N", 0.8333, 0.1667, 0.0715], ["Ga", 0.0, 0.5, 0.1148], ["Ga", 0.1667, 0.8333, 0.1148], ["Ga", 0.0, 0.0, 0.1148], ["Ga", 0.1667, 0.3333, 0.1148], ["Ga", 0.3333, 0.6667, 0.1148], ["Ga", 0.3333, 0.1667, 0.1148], ["Ga", 0.5, 0.5, 0.1148], ["Ga", 0.6667, 0.8333, 0.1148], ["Ga", 0.5, 0.0, 0.1148], ["Ga", 0.6667, 0.3333, 0.1148], ["Ga", 0.8333, 0.6667, 0.1148], ["Ga", 0.8333, 0.1667, 0.1148], ["N", 0.1667, 0.6667, 0.1289], ["N", 0.3333, 1.0, 0.1289], ["N", 0.1667, 0.1667, 0.1289], ["N", 0.3333, 0.5, 0.1289], ["N", 0.5, 0.8333, 0.1289], ["N", 0.5, 0.3333, 0.1289], ["N", 0.6667, 0.6667, 0.1289], ["N", 0.8333, 1.0, 0.1289], ["N", 0.6667, 0.1667, 0.1289], ["N", 0.8333, 0.5, 0.1289], ["N", 0.0, 0.8333, 0.1289], ["N", 1.0, 0.3333, 0.1289], ["Ga", 0.1667, 0.6667, 0.1722], ["Ga", 0.3333, 1.0, 0.1722], ["Ga", 0.1667, 0.1667, 0.1722], ["Ga", 0.3333, 0.5, 0.1722], ["Ga", 0.5, 0.8333, 0.1722], ["Ga", 0.5, 0.3333, 0.1722], ["Ga", 0.6667, 0.6667, 0.1722], ["Ga", 0.8333, 1.0, 0.1722], ["Ga", 0.6667, 0.1667, 0.1722], ["Ga", 0.8333, 0.5, 0.1722], ["Ga", 0.0, 0.8333, 0.1722], ["Ga", 1.0, 0.3333, 0.1722], ["N", 0.0, 0.5, 0.1863], ["N", 0.1667, 0.8333, 0.1863], ["N", 0.0, 0.0, 0.1863], ["N", 0.1667, 0.3333, 0.1863], ["N", 0.3333, 0.6667, 0.1863], ["N", 0.3333, 0.1667, 0.1863], ["N", 0.5, 0.5, 0.1863], ["N", 0.6667, 0.8333, 0.1863], ["N", 0.5, 0.0, 0.1863], ["N", 0.6667, 0.3333, 0.1863], ["N", 0.8333, 0.6667, 0.1863], ["N", 0.8333, 0.1667, 0.1863], ["Ga", 0.0, 0.5, 0.2295], ["Ga", 0.1667, 0.8333, 0.2295], ["Ga", 0.0, 0.0, 0.2295], ["Ga", 0.1667, 0.3333, 0.2295], ["Ga", 0.3333, 0.6667, 0.2295], ["Ga", 0.3333, 0.1667, 0.2295], ["Ga", 0.5, 0.5, 0.2295], ["Ga", 0.6667, 0.8333, 0.2295], ["Ga", 0.5, 0.0, 0.2295], ["Ga", 0.6667, 0.3333, 0.2295], ["Ga", 0.8333, 0.6667, 0.2295], ["Ga", 0.8333, 0.1667, 0.2295], ["N", 0.1667, 0.6667, 0.2437], ["N", 0.3333, 1.0, 0.2437], ["N", 0.1667, 0.1667, 0.2437], ["N", 0.3333, 0.5, 0.2437], ["N", 0.5, 0.8333, 0.2437], ["N", 0.5, 0.3333, 0.2437], ["N", 0.6667, 0.6667, 0.2437], ["N", 0.8333, 1.0, 0.2437], ["N", 0.6667, 0.1667, 0.2437], ["N", 0.8333, 0.5, 0.2437], ["N", 0.0, 0.8333, 0.2437], ["N", 1.0, 0.3333, 0.2437], ["H", 0.3333, 1.0, 0.2662], ["H", 0.1667, 0.1667, 0.2662], ["H", 0.3333, 0.5, 0.2662], ["H", 0.5, 0.8333, 0.2662], ["H", 0.6667, 0.6667, 0.2662], ["H", 0.6667, 0.1667, 0.2662], ["H", 0.8333, 0.5, 0.2662], ["H", 0.0, 0.8333, 0.2662], ["H", 1.0, 0.3333, 0.2662], ["Ta", 0.4511, 0.4284, 0.8699], ["O", 0.8302, 0.6909, 0.6565], ["O", 0.2639, 0.2403, 0.7969], ["O", 0.3021, 0.7624, 0.7637], ["O", 0.522, 0.3711, 0.9099], ["Ta", 0.9828, 0.9308, 0.7419], ["Ta", 0.7667, 0.0612, 0.8549], ["O", 0.7422, 0.7273, 0.917], ["O", 0.3433, 0.0326, 0.914], ["O", 0.7558, 0.2341, 0.8474], ["O", 0.5118, 0.5327, 0.9567], ["O", 0.7509, 0.442, 0.8039], ["Ti", 0.0917, 0.8473, 0.8345], ["O", 0.6413, 0.5801, 0.8639], ["O", 0.3884, 0.4725, 0.8356], ["O", 0.36, 0.0679, 0.7604], ["Ti", 0.313, 0.198, 0.7598], ["O", 0.4214, 0.847, 0.8199], ["O", 0.0164, 0.0027, 0.9065], ["O", 0.0306, 0.6091, 0.8145], ["O", 0.9074, 0.7566, 0.8112], ["O", 0.5214, 0.1278, 0.8066], ["O", 0.1648, 0.2917, 0.6612], ["O", 0.9891, 0.5053, 0.9582], ["O", 0.3667, 0.6945, 0.6579], ["Ta", 0.982, 0.4968, 0.7068], ["O", 0.9947, 0.1285, 0.7062], ["O", 0.4127, 0.5284, 0.9002], ["O", 0.9676, 0.1853, 0.8656], ["O", 0.5271, 0.1784, 0.7086], ["O", 0.5466, 0.7043, 0.7604], ["Ta", 0.6674, 0.8706, 0.7843], ["Ti", 0.2613, 0.3946, 0.8052], ["Ta", 0.1739, 0.1627, 0.6863], ["O", 0.806, 0.634, 0.9647], ["Ta", 0.6855, 0.5515, 0.9344], ["O", 0.2132, 0.8925, 0.8039], ["Ti", 0.8478, 0.9106, 0.9287], ["O", 0.1214, 0.102, 0.7546], ["O", 0.3333, 0.6743, 0.9584], ["Ta", 0.7877, 0.7404, 0.8457], ["O", 0.8309, 0.9325, 0.7623], ["Ta", 0.8935, 0.6084, 0.7803], ["O", 0.395, 0.8033, 0.9045], ["O", 0.6837, 0.0118, 0.7055], ["Ta", 0.3103, 0.519, 0.9354], ["O", 0.2182, 0.3647, 0.9597], ["O", 0.2578, 0.6249, 0.8547], ["Ta", 0.082, 0.1101, 0.873], ["Ta", 0.6605, 0.1695, 0.6884], ["Ta", 0.9836, 0.802, 0.6799], ["O", 0.1959, 0.8507, 0.9645], ["Ta", 0.6768, 0.0516, 0.9379], ["O", 0.9372, 0.5174, 0.7517], ["Ta", 0.0771, 0.5114, 0.8412], ["O", 0.7798, 0.024, 0.9082], ["O", 0.9685, 0.6602, 0.7049], ["O", 0.847, 0.8488, 0.7067], ["O", 0.8239, 0.1417, 0.6593], ["Ta", 0.4894, 0.2137, 0.9319], ["O", 0.471, 0.3832, 0.7641], ["Ta", 0.3007, 0.8648, 0.9316], ["O", 0.9438, 0.9502, 0.9617], ["Ta", 0.3805, 0.8245, 0.8609], ["O", 0.7436, 0.6173, 0.762], ["Ti", 0.4986, 0.8315, 0.6784], ["O", 0.8147, 0.5125, 0.9138], ["O", 0.9899, 0.9916, 0.6588], ["O", 0.5681, 0.9565, 0.7712], ["O", 0.7566, 0.0231, 0.8156], ["O", 0.8246, 0.3132, 0.7074], ["O", 0.6784, 0.8894, 0.9574], ["O", 0.948, 0.7492, 0.8636], ["O", 0.8121, 0.1836, 0.9614], ["O", 0.5211, 0.9999, 0.6609], ["O", 0.6186, 0.4665, 0.7103], ["O", 0.001, 0.4944, 0.6652], ["O", 0.4857, 0.9879, 0.9582], ["O", 0.2462, 0.8737, 0.8604], ["O", 0.0094, 0.7959, 0.7588], ["O", 0.1218, 0.7262, 0.9139], ["O", 0.3145, 0.1558, 0.661], ["O", 0.1326, 0.8268, 0.6573], ["Ta", 0.9994, 0.5384, 0.9176], ["O", 0.5786, 0.9633, 0.8661], ["O", 0.3572, 0.1797, 0.9609], ["Ta", 0.3324, 0.6319, 0.7404], ["O", 0.4237, 0.5478, 0.7189], ["O", 0.425, 0.7917, 0.7139], ["O", 0.9727, 0.4696, 0.8753], ["O", 0.6379, 0.2948, 0.66], ["O", 0.6644, 0.7513, 0.8153], ["Ta", 0.3862, 0.934, 0.7851], ["Ta", 0.8302, 0.0033, 0.6856], ["O", 0.2823, 0.5004, 0.7734], ["O", 0.6702, 0.8462, 0.6609], ["O", 0.3228, 0.2579, 0.7134], ["Ta", 0.6381, 0.282, 0.8272], ["O", 0.0946, 0.3729, 0.8214], ["O", 0.8182, 0.9111, 0.861], ["O", 0.1498, 0.4869, 0.9156], ["O", 0.2629, 0.2585, 0.8781], ["O", 0.5192, 0.3078, 0.8521], ["O", 0.624, 0.1646, 0.9159], ["Ta", 0.566, 0.5413, 0.7424], ["O", 0.6358, 0.3457, 0.959], ["Ti", 0.4994, 0.328, 0.6855], ["O", 0.1576, 0.5306, 0.7194], ["O", 0.1112, 0.9686, 0.706], ["O", 0.0994, 0.0145, 0.8409], ["O", 0.4921, 0.4416, 0.659]]}, "structure_after_r2scan": {"lattice_angstrom": [[9.567, 5.524, 0.0], [-9.567, 5.524, 0.0], [0.0, 0.0, 45.259]], "sites_fractional": [["Ga", 0.0008, 0.4985, 0.6239], ["Ga", 0.1652, 0.8305, 0.6179], ["Ga", 0.9994, 0.9967, 0.6175], ["Ga", 0.1664, 0.3283, 0.6215], ["Ga", 0.3342, 0.6652, 0.6187], ["Ga", 0.3314, 0.1628, 0.62], ["Ga", 0.4976, 0.4921, 0.6205], ["Ga", 0.6667, 0.8299, 0.6194], ["Ga", 0.5023, 0.9992, 0.6196], ["Ga", 0.6645, 0.3294, 0.6192], ["Ga", 0.8306, 0.6649, 0.6173], ["Ga", 0.8346, 0.1639, 0.6189], ["N", 0.1644, 0.6618, 0.6063], ["N", 0.335, 0.9979, 0.6061], ["N", 0.1666, 0.164, 0.6052], ["N", 0.332, 0.4955, 0.6067], ["N", 0.5022, 0.8336, 0.605], ["N", 0.4983, 0.327, 0.605], ["N", 0.6604, 0.6613, 0.6055], ["N", 0.8323, 0.9964, 0.605], ["N", 0.6684, 0.1651, 0.6054], ["N", 0.834, 0.4966, 0.607], ["N", 0.999, 0.8313, 0.6036], ["N", 0.0019, 0.3337, 0.6073], ["Ga", 0.1656, 0.6651, 0.5629], ["Ga", 0.334, 0.0004, 0.5627], ["Ga", 0.1671, 0.1669, 0.5625], ["Ga", 0.3331, 0.4989, 0.5632], ["Ga", 0.5006, 0.8338, 0.5624], ["Ga", 0.4997, 0.3325, 0.5624], ["Ga", 0.6651, 0.6659, 0.5625], ["Ga", 0.8329, 0.9994, 0.5622], ["Ga", 0.6667, 0.1664, 0.5625], ["Ga", 0.8341, 0.4991, 0.5632], ["Ga", 0.0, 0.8335, 0.5615], ["Ga", 0.001, 0.3343, 0.5636], ["N", 0.0, 0.5, 0.5484], ["N", 0.1667, 0.8333, 0.5484], ["N", 0.0, 0.0, 0.5484], ["N", 0.1667, 0.3333, 0.5484], ["N", 0.3333, 0.6667, 0.5484], ["N", 0.3333, 0.1667, 0.5484], ["N", 0.5, 0.5, 0.5484], ["N", 0.6667, 0.8333, 0.5484], ["N", 0.5, 0.0, 0.5484], ["N", 0.6667, 0.3333, 0.5484], ["N", 0.8333, 0.6667, 0.5484], ["N", 0.8333, 0.1667, 0.5484], ["Ga", 0.0, 0.5, 0.5052], ["Ga", 0.1667, 0.8333, 0.5052], ["Ga", 0.0, 0.0, 0.5052], ["Ga", 0.1667, 0.3333, 0.5052], ["Ga", 0.3333, 0.6667, 0.5052], ["Ga", 0.3333, 0.1667, 0.5052], ["Ga", 0.5, 0.5, 0.5052], ["Ga", 0.6667, 0.8333, 0.5052], ["Ga", 0.5, 0.0, 0.5052], ["Ga", 0.6667, 0.3333, 0.5052], ["Ga", 0.8333, 0.6667, 0.5052], ["Ga", 0.8333, 0.1667, 0.5052], ["N", 0.1667, 0.6667, 0.491], ["N", 0.3333, 1.0, 0.491], ["N", 0.1667, 0.1667, 0.491], ["N", 0.3333, 0.5, 0.491], ["N", 0.5, 0.8333, 0.491], ["N", 0.5, 0.3333, 0.491], ["N", 0.6667, 0.6667, 0.491], ["N", 0.8333, 1.0, 0.491], ["N", 0.6667, 0.1667, 0.491], ["N", 0.8333, 0.5, 0.491], ["N", 0.0, 0.8333, 0.491], ["N", 1.0, 0.3333, 0.491], ["Ga", 0.1667, 0.6667, 0.4478], ["Ga", 0.3333, 1.0, 0.4478], ["Ga", 0.1667, 0.1667, 0.4478], ["Ga", 0.3333, 0.5, 0.4478], ["Ga", 0.5, 0.8333, 0.4478], ["Ga", 0.5, 0.3333, 0.4478], ["Ga", 0.6667, 0.6667, 0.4478], ["Ga", 0.8333, 1.0, 0.4478], ["Ga", 0.6667, 0.1667, 0.4478], ["Ga", 0.8333, 0.5, 0.4478], ["Ga", 0.0, 0.8333, 0.4478], ["Ga", 1.0, 0.3333, 0.4478], ["N", 0.0, 0.5, 0.4336], ["N", 0.1667, 0.8333, 0.4336], ["N", 0.0, 0.0, 0.4336], ["N", 0.1667, 0.3333, 0.4336], ["N", 0.3333, 0.6667, 0.4336], ["N", 0.3333, 0.1667, 0.4336], ["N", 0.5, 0.5, 0.4336], ["N", 0.6667, 0.8333, 0.4336], ["N", 0.5, 0.0, 0.4336], ["N", 0.6667, 0.3333, 0.4336], ["N", 0.8333, 0.6667, 0.4336], ["N", 0.8333, 0.1667, 0.4336], ["Ga", 0.0, 0.5, 0.3904], ["Ga", 0.1667, 0.8333, 0.3904], ["Ga", 0.0, 0.0, 0.3904], ["Ga", 0.1667, 0.3333, 0.3904], ["Ga", 0.3333, 0.6667, 0.3904], ["Ga", 0.3333, 0.1667, 0.3904], ["Ga", 0.5, 0.5, 0.3904], ["Ga", 0.6667, 0.8333, 0.3904], ["Ga", 0.5, 0.0, 0.3904], ["Ga", 0.6667, 0.3333, 0.3904], ["Ga", 0.8333, 0.6667, 0.3904], ["Ga", 0.8333, 0.1667, 0.3904], ["N", 0.1667, 0.6667, 0.3763], ["N", 0.3333, 1.0, 0.3763], ["N", 0.1667, 0.1667, 0.3763], ["N", 0.3333, 0.5, 0.3763], ["N", 0.5, 0.8333, 0.3763], ["N", 0.5, 0.3333, 0.3763], ["N", 0.6667, 0.6667, 0.3763], ["N", 0.8333, 1.0, 0.3763], ["N", 0.6667, 0.1667, 0.3763], ["N", 0.8333, 0.5, 0.3763], ["N", 0.0, 0.8333, 0.3763], ["N", 1.0, 0.3333, 0.3763], ["H", 0.3333, 1.0, 0.3537], ["H", 0.1667, 0.1667, 0.3537], ["H", 0.3333, 0.5, 0.3537], ["H", 0.5, 0.8333, 0.3537], ["H", 0.6667, 0.6667, 0.3537], ["H", 0.6667, 0.1667, 0.3537], ["H", 0.8333, 0.5, 0.3537], ["H", 0.0, 0.8333, 0.3537], ["H", 1.0, 0.3333, 0.3537], ["Ga", 0.9994, 0.5025, 0.9987], ["Ga", 0.1676, 0.8356, 0.0032], ["Ga", 0.9962, 0.9977, 0.0005], ["Ga", 0.1726, 0.3377, 0.9993], ["Ga", 0.333, 0.6703, 0.0003], ["Ga", 0.3352, 0.1702, 0.0003], ["Ga", 0.503, 0.5073, 0.998], ["Ga", 0.6696, 0.8417, 0.9982], ["Ga", 0.4957, 0.0001, 0.0007], ["Ga", 0.6648, 0.338, 0.9997], ["Ga", 0.8336, 0.6676, 0.0036], ["Ga", 0.835, 0.1724, 0.0022], ["N", 0.1656, 0.6656, 0.0147], ["N", 0.3353, 0.0051, 0.0156], ["N", 0.1651, 0.1667, 0.0129], ["N", 0.337, 0.5054, 0.014], ["N", 0.5008, 0.836, 0.0137], ["N", 0.5, 0.3408, 0.0142], ["N", 0.6669, 0.6747, 0.0139], ["N", 0.8334, 0.0047, 0.0148], ["N", 0.6636, 0.1693, 0.0139], ["N", 0.8335, 0.498, 0.015], ["N", 0.0006, 0.8346, 0.0154], ["N", 0.0052, 0.3382, 0.0133], ["Ga", 0.1663, 0.6655, 0.0575], ["Ga", 0.3344, 0.0013, 0.058], ["Ga", 0.1665, 0.1668, 0.0568], ["Ga", 0.3345, 0.5009, 0.057], ["Ga", 0.5005, 0.8335, 0.057], ["Ga", 0.5003, 0.335, 0.057], ["Ga", 0.6653, 0.6677, 0.057], ["Ga", 0.8328, 0.9999, 0.0575], ["Ga", 0.6656, 0.1671, 0.0572], ["Ga", 0.8335, 0.4987, 0.0576], ["Ga", 0.0001, 0.8337, 0.0581], ["Ga", 0.0015, 0.3348, 0.0569], ["N", 0.0, 0.5, 0.0715], ["N", 0.1667, 0.8333, 0.0715], ["N", 0.0, 0.0, 0.0715], ["N", 0.1667, 0.3333, 0.0715], ["N", 0.3333, 0.6667, 0.0715], ["N", 0.3333, 0.1667, 0.0715], ["N", 0.5, 0.5, 0.0715], ["N", 0.6667, 0.8333, 0.0715], ["N", 0.5, 0.0, 0.0715], ["N", 0.6667, 0.3333, 0.0715], ["N", 0.8333, 0.6667, 0.0715], ["N", 0.8333, 0.1667, 0.0715], ["Ga", 0.0, 0.5, 0.1148], ["Ga", 0.1667, 0.8333, 0.1148], ["Ga", 0.0, 0.0, 0.1148], ["Ga", 0.1667, 0.3333, 0.1148], ["Ga", 0.3333, 0.6667, 0.1148], ["Ga", 0.3333, 0.1667, 0.1148], ["Ga", 0.5, 0.5, 0.1148], ["Ga", 0.6667, 0.8333, 0.1148], ["Ga", 0.5, 0.0, 0.1148], ["Ga", 0.6667, 0.3333, 0.1148], ["Ga", 0.8333, 0.6667, 0.1148], ["Ga", 0.8333, 0.1667, 0.1148], ["N", 0.1667, 0.6667, 0.1289], ["N", 0.3333, 1.0, 0.1289], ["N", 0.1667, 0.1667, 0.1289], ["N", 0.3333, 0.5, 0.1289], ["N", 0.5, 0.8333, 0.1289], ["N", 0.5, 0.3333, 0.1289], ["N", 0.6667, 0.6667, 0.1289], ["N", 0.8333, 1.0, 0.1289], ["N", 0.6667, 0.1667, 0.1289], ["N", 0.8333, 0.5, 0.1289], ["N", 0.0, 0.8333, 0.1289], ["N", 1.0, 0.3333, 0.1289], ["Ga", 0.1667, 0.6667, 0.1722], ["Ga", 0.3333, 1.0, 0.1722], ["Ga", 0.1667, 0.1667, 0.1722], ["Ga", 0.3333, 0.5, 0.1722], ["Ga", 0.5, 0.8333, 0.1722], ["Ga", 0.5, 0.3333, 0.1722], ["Ga", 0.6667, 0.6667, 0.1722], ["Ga", 0.8333, 1.0, 0.1722], ["Ga", 0.6667, 0.1667, 0.1722], ["Ga", 0.8333, 0.5, 0.1722], ["Ga", 0.0, 0.8333, 0.1722], ["Ga", 1.0, 0.3333, 0.1722], ["N", 0.0, 0.5, 0.1863], ["N", 0.1667, 0.8333, 0.1863], ["N", 0.0, 0.0, 0.1863], ["N", 0.1667, 0.3333, 0.1863], ["N", 0.3333, 0.6667, 0.1863], ["N", 0.3333, 0.1667, 0.1863], ["N", 0.5, 0.5, 0.1863], ["N", 0.6667, 0.8333, 0.1863], ["N", 0.5, 0.0, 0.1863], ["N", 0.6667, 0.3333, 0.1863], ["N", 0.8333, 0.6667, 0.1863], ["N", 0.8333, 0.1667, 0.1863], ["Ga", 0.0, 0.5, 0.2295], ["Ga", 0.1667, 0.8333, 0.2295], ["Ga", 0.0, 0.0, 0.2295], ["Ga", 0.1667, 0.3333, 0.2295], ["Ga", 0.3333, 0.6667, 0.2295], ["Ga", 0.3333, 0.1667, 0.2295], ["Ga", 0.5, 0.5, 0.2295], ["Ga", 0.6667, 0.8333, 0.2295], ["Ga", 0.5, 0.0, 0.2295], ["Ga", 0.6667, 0.3333, 0.2295], ["Ga", 0.8333, 0.6667, 0.2295], ["Ga", 0.8333, 0.1667, 0.2295], ["N", 0.1667, 0.6667, 0.2437], ["N", 0.3333, 1.0, 0.2437], ["N", 0.1667, 0.1667, 0.2437], ["N", 0.3333, 0.5, 0.2437], ["N", 0.5, 0.8333, 0.2437], ["N", 0.5, 0.3333, 0.2437], ["N", 0.6667, 0.6667, 0.2437], ["N", 0.8333, 1.0, 0.2437], ["N", 0.6667, 0.1667, 0.2437], ["N", 0.8333, 0.5, 0.2437], ["N", 0.0, 0.8333, 0.2437], ["N", 1.0, 0.3333, 0.2437], ["H", 0.3333, 1.0, 0.2662], ["H", 0.1667, 0.1667, 0.2662], ["H", 0.3333, 0.5, 0.2662], ["H", 0.5, 0.8333, 0.2662], ["H", 0.6667, 0.6667, 0.2662], ["H", 0.6667, 0.1667, 0.2662], ["H", 0.8333, 0.5, 0.2662], ["H", 0.0, 0.8333, 0.2662], ["H", 1.0, 0.3333, 0.2662], ["Ta", 0.4549, 0.423, 0.87], ["O", 0.8332, 0.6938, 0.6566], ["O", 0.2707, 0.2349, 0.7974], ["O", 0.309, 0.7595, 0.764], ["O", 0.5259, 0.3668, 0.9101], ["Ta", 0.9858, 0.9317, 0.7425], ["Ta", 0.771, 0.0582, 0.8559], ["O", 0.7476, 0.727, 0.9169], ["O", 0.3519, 0.0262, 0.914], ["O", 0.7579, 0.2291, 0.8478], ["O", 0.5146, 0.5314, 0.9566], ["O", 0.7562, 0.4395, 0.8041], ["Ti", 0.0961, 0.8432, 0.8354], ["O", 0.6461, 0.5773, 0.865], ["O", 0.3944, 0.4678, 0.8353], ["O", 0.3605, 0.063, 0.7605], ["Ti", 0.3162, 0.1956, 0.7598], ["O", 0.4315, 0.8464, 0.8199], ["O", 0.0243, 0.0002, 0.9068], ["O", 0.0337, 0.6001, 0.8143], ["O", 0.9136, 0.753, 0.8118], ["O", 0.5246, 0.125, 0.8062], ["O", 0.1659, 0.293, 0.6614], ["O", 0.9936, 0.5059, 0.9582], ["O", 0.3634, 0.6942, 0.6582], ["Ta", 0.9857, 0.4982, 0.7068], ["O", 0.996, 0.1294, 0.7066], ["O", 0.416, 0.5235, 0.9], ["O", 0.9729, 0.1832, 0.8661], ["O", 0.5286, 0.1805, 0.7086], ["O", 0.5476, 0.6994, 0.7617], ["Ta", 0.6696, 0.8679, 0.7852], ["Ti", 0.2664, 0.3895, 0.805], ["Ta", 0.1755, 0.1641, 0.6864], ["O", 0.8041, 0.6294, 0.9646], ["Ta", 0.6874, 0.5493, 0.9338], ["O", 0.2186, 0.8843, 0.8044], ["Ti", 0.8555, 0.9102, 0.9287], ["O", 0.124, 0.1037, 0.7551], ["O", 0.3373, 0.6766, 0.9585], ["Ta", 0.7917, 0.7365, 0.8462], ["O", 0.8326, 0.9301, 0.7632], ["Ta", 0.8984, 0.6062, 0.7808], ["O", 0.3938, 0.7886, 0.9046], ["O", 0.6875, 0.0154, 0.7057], ["Ta", 0.3159, 0.5213, 0.9352], ["O", 0.2225, 0.3682, 0.9597], ["O", 0.2617, 0.6187, 0.8537], ["Ta", 0.086, 0.106, 0.8731], ["Ta", 0.6622, 0.1702, 0.6886], ["Ta", 0.9862, 0.8035, 0.6802], ["O", 0.2016, 0.8473, 0.9644], ["Ta", 0.6838, 0.051, 0.9382], ["O", 0.9421, 0.519, 0.7513], ["Ta", 0.08, 0.5025, 0.841], ["O", 0.7878, 0.0238, 0.9085], ["O", 0.9727, 0.6622, 0.7049], ["O", 0.8495, 0.8504, 0.707], ["O", 0.8242, 0.1422, 0.6595], ["Ta", 0.494, 0.2087, 0.9319], ["O", 0.4755, 0.3808, 0.7642], ["Ta", 0.3055, 0.8572, 0.9317], ["O", 0.948, 0.9472, 0.962], ["Ta", 0.3853, 0.817, 0.8608], ["O", 0.7472, 0.6138, 0.7627], ["Ti", 0.4983, 0.8302, 0.6782], ["O", 0.8174, 0.5101, 0.9139], ["O", 0.9911, 0.9936, 0.659], ["O", 0.5742, 0.9557, 0.7712], ["O", 0.7587, 0.0177, 0.8166], ["O", 0.8263, 0.3151, 0.7072], ["O", 0.6812, 0.8877, 0.9576], ["O", 0.9546, 0.7448, 0.864], ["O", 0.8194, 0.1824, 0.9616], ["O", 0.5226, 0.0009, 0.6611], ["O", 0.6232, 0.4659, 0.7104], ["O", 0.0029, 0.4962, 0.665], ["O", 0.4924, 0.9884, 0.9582], ["O", 0.2544, 0.8697, 0.8607], ["O", 0.0119, 0.7969, 0.7592], ["O", 0.1239, 0.7235, 0.9139], ["O", 0.3156, 0.157, 0.6611], ["O", 0.1351, 0.8304, 0.6573], ["Ta", 0.0025, 0.5358, 0.9174], ["O", 0.5835, 0.9548, 0.8675], ["O", 0.3596, 0.1751, 0.9606], ["Ta", 0.3367, 0.6286, 0.7407], ["O", 0.4305, 0.5479, 0.7189], ["O", 0.4327, 0.7902, 0.7142], ["O", 0.977, 0.465, 0.8753], ["O", 0.6394, 0.2955, 0.66], ["O", 0.6699, 0.7479, 0.8163], ["Ta", 0.3909, 0.932, 0.7853], ["Ta", 0.8322, 0.0041, 0.6859], ["O", 0.2832, 0.492, 0.7728], ["O", 0.6706, 0.8466, 0.6611], ["O", 0.3249, 0.2581, 0.7134], ["Ta", 0.6424, 0.2784, 0.8269], ["O", 0.0999, 0.3644, 0.8215], ["O", 0.8281, 0.9097, 0.8613], ["O", 0.1543, 0.4858, 0.9156], ["O", 0.2676, 0.2539, 0.8783], ["O", 0.5255, 0.3052, 0.8521], ["O", 0.6319, 0.1634, 0.9158], ["Ta", 0.5713, 0.5397, 0.7428], ["O", 0.6386, 0.3402, 0.9591], ["Ti", 0.5021, 0.3296, 0.6855], ["O", 0.162, 0.532, 0.7193], ["O", 0.1128, 0.9708, 0.7061], ["O", 0.1064, 0.0114, 0.8411], ["O", 0.4934, 0.4438, 0.6593]]}, "definitions": "The barrier for holes is the channel's valence edge less the insulator's, and that for electrons is the insulator's conduction edge less the channel's. By our own rule, the glass's valence edge passes over one filled level for every 20 anions, which in oxides usually puts it 0.2 to 0.7 eV under the highest, and with nitrogen can put it further. Its conduction edge passes over up to as many empty levels that are spread over fewer than ten atoms.", "run_times": ["r²SCAN and HSE06 on the channel's crystal (4 atoms): 11 s on 16 vCPUs (Intel Xeon).", "melt, quench and vibrations of the glass with PET-MAD, 6 runs (102 atoms): 1,696 to 1,771 s each on 4 vCPUs (AMD EPYC).", "r²SCAN relaxation of the glass in the DFT code, 6 runs (102 atoms): 335 to 1,285 s each on 16 vCPUs (AMD EPYC, Intel Xeon).", "levels of the glass in the DFT code, once with HSE06 and twice with dielectric-dependent PBE0, 6 runs (102 atoms): 290 to 463 s each on 16 vCPUs (AMD EPYC, Intel Xeon).", "melt and quench of the insulator on the channel with PET-MAD, 10 runs (279 atoms): 1,245 to 2,553 s each on 16 vCPUs (AMD EPYC).", "r²SCAN relaxation of the stack in the DFT code, 10 runs (369 atoms): 307 to 922 s each on 16 vCPUs (AMD EPYC, Intel Xeon)."]}